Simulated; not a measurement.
{"formula": "MgGa2SiN4", "space_group": "I-42m", "property": "point defect", "of": {"defect": "Ga on Mg's site"}, "method": {"name": "HSE06 supercell at one k-point, with the atoms held where r²SCAN left them after a search in PBEsol, and corrected for its size", "program": "VASP 6.6.1, with our DFT code for the band gap and the permittivities, and pydefect 0.10.1 for the correction", "known_error": "This sort of defect wasn't checked systematically, but donors' levels deeper than 0.1 eV were 0.3 eV from measured ones on average, and anion vacancies' 0.5 eV."}, "notes": ["Charges from +1 to −1 were calculated, in a supercell of 80 atoms whose images lie 9.6 Å apart. There, at one mean-value k-point, away from Γ, VASP relaxed ten defect structures with PBEsol, and then, with r²SCAN, the best at each charge that the defect held. A relaxation stops, often at its first step in the second functional, once it is predicted to gain under 4 meV more in the first or 8 meV in the second, and that gain is counted. One that runs out of steps may have up to 50 meV left. The size correction (after Kumagai and Oba) uses a static permittivity of 8.8 to 9.5 by axis.", "Only the nearest neighbours are listed, so longer bonds may be left out.", "The remaining notes are on the crystal's structure and ground state.", "The gap in r²SCAN is typically 20 to 30% too narrow, by our tests."], "caution": "Some of these results are doubtful; see the notes after them.", "structure": {"cell": {"a": 4.538, "c": 8.505}, "sites": [["Mg", "2a", 0, 0, 0], ["Ga", "4d", 0, 0.5, 0.25], ["Si", "2b", 0, 0, 0.5], ["N", "8i", 0.2211, 0.2211, 0.3793]], "relaxed_in": "r²SCAN", "starting_structure": "a calculated one from the Alexandria database"}, "values": {"host_band_gap_eV": 4.19, "stable_charges": [1, 0], "transition_levels": [{"charges": "+1/0", "above_valence_band_eV": 4.15, "below_conduction_band_eV": 0.05, "kind": "shallow donor"}]}, "ground_state": {"method": "r²SCAN", "program": "our DFT code", "energy_above_hull_meV_per_atom": 29, "magnetic_order": "none"}, "notes_on_the_results": {"notes": ["VASP then ran HSE06 on two of the defect's structures and on the perfect cell, with the atoms held. Those are the states that were stable in r²SCAN or might become so, and the hybrid hasn't tested any other charge. The valence-band top is the perfect cell's highest level, moved by r²SCAN's step from its k-point to the true top, and the gap of 4.2 eV is HSE06's by our DFT code.", "As the Fermi level rises through the gap, the defect's charge goes from +1 to 0. (+1/0) is shallow: no deeper state of its electron was found, and a hydrogen-like model with a calculated band mass of 0.28 free-electron masses binds it by roughly 0.047 eV. No negative state was found to be stable in the gap.", "Counting from the valence-band top, the study from r²SCAN's energies, in the same gap, has (+1/0) shallow, about 0.047 eV from the conduction-band bottom by a hydrogen-like model.", "At a charge of +1, it has 4 N at 1.98 Å, where Mg had 4 N at 2.06 Å.", "In HSE06 some of the charge is in a band at a charge of 0, so that state is left out.", "At a charge of −1 the extra electrons spread widely from each of the search's usual starting structures that settled in PBEsol, whose conduction band lies too low. So three distorted starting structures were relaxed again at a k-point where that band lies 0.91 eV higher. The lowest structure that kept those electrons localised was relaxed in r²SCAN at the usual k-point, and kept them there too.", "These further numbers aren't settled. A state at a charge of 0 isn't counted, since some of the charge is in a band. If it is counted, then by HSE06's own states, at +1 and 0, (+1/0) lies 0.26 eV inside the conduction band. The energy of so spread an electron depends on the cell. At its one k-point, the perfect crystal's lowest empty level lies 0.70 eV above the conduction-band bottom, and the electron gains up to 0.15 eV by exchange with itself.", "A shallow level's depth isn't the hybrid's own, since the model takes its mass and permittivity from the study in r²SCAN. HSE06 often makes so wide a gap too narrow, by a few tenths of an eV or, in the widest, by over 2 eV, so levels may lie further from one edge or both than is given, and one just inside the true gap may be missed."]}, "run_times": {"this_property": ["Our DFT code, r²SCAN single point (8 atoms, 5×5×5 k-mesh): 7 s on 4 vCPUs (AMD EPYC).", "Our DFT code, HSE06 single point with band energies (8 atoms, 75 k-points, bands at 3 k-points): 24 s on 16 vCPUs (AMD EPYC).", "Our DFT code, r²SCAN single point with band energies (8 atoms, 245 k-points, bands at 4 k-points): 8 s on 4 vCPUs (AMD EPYC).", "Our DFT code, r²SCAN DFPT Γ-point phonons, permittivity and Born charges with their ground state (8 atoms, 5×5×5 k-mesh, further k-points of its own for the field's response): 4 s on one H100 GPU.", "pydefect, finite-size charge corrections, 11 runs: 2 to 3 s each on 4 vCPUs, summing to 25 s.", "Its runs, timed or not, include those on the perfect crystal, and the semilocal search for the defect's structures."]}}